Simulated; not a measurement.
{"formula": "ErBi2O4Cl", "space_group": "P4/mmm", "property": "point defect", "of": {"defect": "Zr on Er's site"}, "method": {"name": "HSE06 supercell at one k-point, with the atoms held where r²SCAN left them after a search in PBEsol, and corrected for its size", "program": "VASP 6.6.1, with our DFT code for the band gap and the permittivities, and pydefect 0.10.1 for the correction"}, "notes": ["Charges from +1 to −1 were calculated, in a supercell of 64 atoms whose images lie 10.9 Å apart. There, at one mean-value k-point, away from Γ, VASP relaxed seven defect structures with PBEsol, and then, with r²SCAN, the best at each charge that the defect held. A relaxation stops, often at its first step in the second functional, once it is predicted to gain under 4 meV more in the first or 8 meV in the second, and that gain is counted. One that runs out of steps may have up to 50 meV left. The size correction (after Kumagai and Oba) uses a static permittivity of 17 to 27 by axis.", "Only the nearest neighbours are listed, so longer bonds may be left out.", "A shallow level's depth isn't the hybrid's own, since the model takes its mass and permittivity from the study in r²SCAN. In such a compound of Bi, HSE06's gap may be too wide as well as too narrow, and the levels' depths err with it.", "The remaining notes are on the crystal's structure and ground state.", "Er is calculated as trivalent, with its 4f electrons held in the core, so their moment and levels are left out. Its PAW file is pslibrary's, regenerated with an added f projector that was set by agreement with VASP.", "The gap in r²SCAN is typically 20 to 30% too narrow, by our tests.", "With spin–orbit coupling a gap in r²SCAN is usually too narrow, so it needn't be nearer the real one than the gap without.", "The ground state's values with spin–orbit coupling are our DFT code's without it, plus the changes that VASP finds in r²SCAN, since our DFT code can't add it with our PAW files that hold 4f electrons in the core."], "caution": "Some of these results are doubtful; see the notes after them.", "structure": {"cell": {"a": 3.84, "c": 8.956}, "sites": [["Er", "1a", 0, 0, 0], ["Bi", "2h", 0.5, 0.5, 0.2761], ["O", "4i", 0, 0.5, 0.1513], ["Cl", "1b", 0, 0, 0.5]], "relaxed_in": "r²SCAN", "starting_structure": "a measured one from the Crystallography Open Database"}, "values": {"host_band_gap_eV": 2.45, "stable_charges": [1, 0], "transition_levels": [{"charges": "+1/0", "above_valence_band_eV": 2.45, "below_conduction_band_eV": 0.0, "kind": "shallow donor"}]}, "ground_state": {"method": "r²SCAN", "program": "our DFT code", "energy_above_hull_meV_per_atom": 0, "magnetic_order_without_4f_moments": "none"}, "notes_on_the_results": {"notes": ["VASP then ran HSE06 on two of the defect's structures and on the perfect cell, with the atoms held. Those are the states that were stable in r²SCAN or might become so, with any other spin that lay lowest in PBEsol but that neither of the two could hold, and the hybrid hasn't tested any other charge. The valence-band top is the perfect cell's highest level, moved by r²SCAN's step from its k-point to the true top, and the gap of 2.4 eV is HSE06's by our DFT code. These values leave out spin–orbit coupling, which narrows the ground state's gap by 0.16 eV. The 4f electrons of Er are held in the core, so any band edge, level or trapping that they would bring is left out.", "As the Fermi level rises through the gap, the defect's charge goes from +1 to 0. (+1/0) is shallow: no deeper state of its electron was found, and a hydrogen-like model with a calculated band mass of 0.28 free-electron masses binds it by under 0.01 eV. No negative state was found to be stable in the gap.", "Counting from the valence-band top, the study from r²SCAN's energies, in the same gap, has (+1/0) shallow, under 0.01 eV from the conduction-band bottom by a hydrogen-like model.", "At a charge of +1, it has 8 O at 2.26 Å, where Er had 8 O at 2.35 Å.", "In HSE06 some of the charge is in a band at a charge of 0, so that state is left out.", "Where Zr has a partly filled d or f shell, its levels are less sure, since its structures and spins come from semilocal functionals, and a hybrid too can misplace such a shell. At a charge of −1 the extra electrons spread widely from each of the search's usual starting structures that settled in PBEsol, whose conduction band lies too low. So two distorted starting structures were relaxed again at a k-point where that band lies 1.10 eV higher. None gave a settled structure with those electrons localised in the gap. A DX centre isn't ruled out.", "These further numbers aren't settled. A state at a charge of 0 isn't counted, since some of the charge is in a band. If it is counted, then by HSE06's own states, at +1 and 0, (+1/0) lies 0.54 eV inside the conduction band. The energy of so spread an electron depends on the cell. At its one k-point, the perfect crystal's lowest empty level lies 0.75 eV above the conduction-band bottom, and the electron gains up to 0.12 eV by exchange with itself.", "The remaining notes are on the crystal's structure and ground state.", "The ground state's band edges weren't searched for again with spin–orbit coupling, so its gap with that may be too wide."], "on_the_method": {"known_error": "Twenty donors' levels were 0.13 eV from measured ones on average, but the eight deeper than 0.1 eV were 0.3 off and the worst 1.2."}}, "run_times": {"this_property": ["Our DFT code, r²SCAN single point, 2 runs (8 atoms): 7 s (72 k-points) and 8 s (294 k-points) on 4 vCPUs (AMD EPYC).", "Our DFT code, HSE06 single point with band energies (8 atoms, 72 k-points, bands at 2 k-points): 31 s on 16 vCPUs (AMD EPYC).", "Our DFT code, r²SCAN single point with band energies (8 atoms, 128 k-points, bands at 4 k-points): 10 s on 4 vCPUs (AMD EPYC).", "Our DFT code, r²SCAN DFPT Γ-point phonons, permittivity and Born charges with their ground state (8 atoms, 100 k-points, 400-point k-mesh for the field's response in a reduced basis, 1,176-point k-mesh for the sum of the electric susceptibility): 99 s on 16 vCPUs (AMD EPYC).", "pydefect, finite-size charge corrections, 7 runs: 2 to 3 s each on 4 vCPUs (AMD EPYC), summing to 17 s.", "Its runs, timed or not, include those on the perfect crystal, and the semilocal search for the defect's structures."]}}